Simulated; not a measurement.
{"formula": "Ag3Au8Zn2", "space_group": "Cmmm", "property": "relaxed structure and formation energy", "method": {"name": "r²SCAN", "program": "dft", "known_error": "On alloys and other crystals with few anions or none in our tests, it missed measured formation enthalpies by 0.05 eV per atom and volumes by 1.5% on average. Its competing phases and elements may have used any of our builds. Put on one zero, their energies agreed within 0.13 meV per atom in nine of ten, but about one magnetic run in fifty ended in another state."}, "notes": ["The values with spin–orbit coupling rest on a further run, with no atom moved. All the others leave it out.", "The hull is built from a list of measured and predicted phases of these elements, in the same method. Most of those were relaxed by a learned potential and then loosely by DFT, which in a few left the potential's cell as it was.", "In our tests the cohesive energies of 22 transition metals missed by 0.4 eV per atom on average, and a compound carries its elements' errors in proportion.", "The states at the Fermi level are averaged over about 0.1 eV.", "A label such as Ag1 counts that element's sites, in the structure's order.", "The formation energy is relative to fcc Ag, fcc Au and hcp Zn.", "Our list of phases has no other structure of this formula, so none was compared."], "values": {"formation_energy_eV_per_atom": -0.073, "energy_above_hull_meV_per_atom": 51, "cohesive_energy_eV_per_atom": 3.07, "band_gap_eV": 0.0, "states_at_fermi_level_per_eV_per_atom": 0.23, "unenhanced_sommerfeld_coefficient_mJ_per_K2_per_mol_of_atoms": 0.54, "density_g_per_cm3": 13.92, "volume_Å3_per_atom": 18.62, "magnetic_order": "none", "formation_energy_with_spin_orbit_eV_per_atom": -0.076, "band_gap_with_spin_orbit_eV": 0.0, "states_at_fermi_level_with_spin_orbit_per_eV_per_atom": 0.23, "dimensions_of_bonding": 3, "is_polar": false, "nearest_neighbours_Å": {"Au–Zn": 2.62, "Ag–Au": 2.84}, "neighbours": {"Ag1": "8 Au (4 at 2.88 and 4 at 2.89 Å) and 4 Ag at 2.98 Å [cuboctahedron]", "Ag2": "8 Au (2 at 2.84, 4 at 2.92 and 2 at 3.03 Å) and 3 Ag (2 at 2.98 and 1 at 3.31 Å)", "Au1": "2 Zn at 2.67 Å, 4 Au at 2.81 Å and 4 Ag (2 at 2.88 and 2 at 3.03 Å)", "Au2": "2 Zn at 2.62 Å, 4 Au at 2.75 Å and 2 Ag at 2.84 Å", "Au3": "2 Zn at 2.63 and 2.67 Å, 4 Au (2 at 2.75 and 2 at 2.81 Å) and 3 Ag (1 at 2.89 and 2 at 2.92 Å)", "Zn": "8 Au (2 at 2.62, 2 at 2.63 and 4 at 2.67 Å) [distorted cube]"}, "shortest_distances_of_other_pairs_Å": {"Ag–Zn": 3.85, "Zn–Zn": 3.87}, "lowest_mixture_of_other_formulas": [{"formula": "Au3Zn", "space_group": "Cmce", "share_of_atoms": 0.462, "formation_energy_eV_per_atom": -0.149, "structure_is_from": "the Materials Project"}, {"formula": "AgAu", "space_group": "P4/mmm", "share_of_atoms": 0.385, "formation_energy_eV_per_atom": -0.079, "structure_is_by_analogy": true}, {"formula": "AgAu2Zn", "space_group": "P4/mmm", "share_of_atoms": 0.154, "formation_energy_eV_per_atom": -0.162, "structure_is_by_analogy": true}], "energy_above_that_mixture_meV_per_atom": 51}, "structure": {"cell": {"a": 7.73, "b": 15.689, "c": 3.993}, "sites": [["Ag", "2a", 0, 0, 0], ["Ag", "4h", 0.2856, 0, 0.5], ["Au", "4j", 0, 0.1327, 0.5], ["Au", "4j", 0, 0.3534, 0.5], ["Au", "8p", 0.2444, 0.3653, 0], ["Zn", "4i", 0, 0.2453, 0]], "relaxed_in": "r²SCAN", "before_relaxation": {"source": "a calculated one from the Alexandria database", "space_group": "P2/m", "cell": {"a": 7.111, "b": 4.456, "c": 8.419, "beta": 114.08}, "sites": [["Ag", "1a", 0, 0, 0], ["Ag", "2n", 0.2917, 0.5, 0.9949], ["Au", "2m", 0.1595, 0, 0.7504], ["Au", "2m", 0.4096, 0, 0.2365], ["Au", "2n", 0.1375, 0.5, 0.2683], ["Au", "2n", 0.3307, 0.5, 0.6547], ["Zn", "2m", 0.2372, 0, 0.4622]]}}, "notes_on_the_results": {"notes": ["DFT reaches this structure both by itself and after a learned potential has taken the relaxation's first steps. No distortion of lower symmetry was looked for, except any that an order of spins or orbitals brings, so the crystal may be unstable against one.", "The crystal's relaxation began in space group P2/m with 13 atoms in the primitive cell, and ended within 0.03 Å of the higher symmetry of space group Cmmm.", "No lower state came from starting with parallel spins."]}, "run_times": {"relaxation_and_ground_state": ["The learned potential PET-MAD, first guess at the structure, which DFT may not use (13 atoms): 17 s on 4 vCPUs (Intel Xeon).", "r²SCAN single point, 3 runs (13 atoms): from 18 s (48 k-points, spin-polarised) to 28 s (40 k-points, spin-polarised) on 4 vCPUs (Intel Xeon), summing to 72 s.", "r²SCAN single point, 2 runs (13 atoms, 144 k-points, spin-polarised, light settings): 12 s each on 16 vCPUs (Intel Xeon).", "r²SCAN relaxation, 4 runs (13 atoms): from 9 s (60 k-points, 4 steps) to 53 s (360 k-points, 5 steps) on 16 vCPUs, summing to 84 s.", "r²SCAN single point with band energies (13 atoms, 192 k-points, bands at 295 k-points): 35 s on 16 vCPUs (Intel Xeon).", "r²SCAN single point with density of states (13 atoms, 80 k-points, 640-point k-mesh for the density of states): 9 s on 16 vCPUs (AMD EPYC).", "r²SCAN+SOC single point with density of states (13 atoms, 80 k-points, 640-point k-mesh for the density of states): 66 s on 16 vCPUs (Intel Xeon).", "Together these used 64 vCPU-minutes."]}}